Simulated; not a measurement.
{"formula": "Sn(AsO4)F", "space_group": "Pnma", "property": "Seebeck coefficient against doping and temperature", "of": {"carriers": "holes"}, "method": {"name": "Boltzmann equation at a constant relaxation time, on HSE06's bands with spin–orbit coupling, as our own script fitted them to its levels and r²SCAN's", "program": "The DFT code and BoltzTraP2 26.3.1", "known_error": "In our only tests with gaps over 1 eV in r²SCAN, on three oxides and TiCoSb, whose gaps reach 2.2 eV, it fell short of all 14 measured coefficients, typically by a third."}, "notes": ["BoltzTraP2 interpolated the bands from 85 k-points that symmetry leaves distinct, and misses further points near the edges by about 2 meV.", "Each mass is that of one parabolic band with as many holes and the same conductivity or Seebeck coefficient.", "The values without an axis are for grains of all orientations side by side.", "While one sign of carrier conducts, the coefficient depends on how the relaxation time changes with energy, and not on its length. The second set of values has scattering in proportion to the density of states, which in doped crystals missed measurements by more, nearly always falling short, and sometimes had the wrong sign.", "Doping only moves the Fermi level in the static crystal's bands, which is crude at 10²¹ per cm³. Phonon drag and polarons are left out, and whether the crystal can be so doped or so heated isn't calculated.", "The remaining notes are on the crystal's structure and ground state.", "The gap in r²SCAN is typically 20 to 30% too narrow, by our tests."], "caution": "Some of these results are doubtful; see the notes after them.", "values": {"net_doping_per_cm3": [1e+18, 1e+19, 1e+20, 1e+21], "seebeck_coefficient_microvolt_per_K": {"300 K": [654, 457, 268, 119], "600 K": [756, 558, 361, 172], "900 K": [802, 603, 405, 210]}, "seebeck_coefficient_with_scattering_by_density_of_states_microvolt_per_K": {"300 K": [565, 367, 177, 38], "600 K": [678, 480, 284, 105], "900 K": [738, 540, 342, 152]}, "seebeck_coefficient_by_axis_microvolt_per_K": {"a": {"300 K": [625, 428, 235, 71], "600 K": [734, 536, 340, 163], "900 K": [813, 615, 418, 233]}, "b": {"300 K": [678, 481, 292, 134], "600 K": [763, 565, 367, 172], "900 K": [795, 597, 398, 199]}, "c": {"300 K": [615, 417, 226, 80], "600 K": [743, 545, 350, 179], "900 K": [817, 618, 421, 235]}}, "conductivity_over_relaxation_time_1e18_per_ohm_m_s": {"300 K": [0.009, 0.09, 0.86, 6.4], "600 K": [0.0056, 0.056, 0.55, 4.7], "900 K": [0.0038, 0.038, 0.38, 3.4]}, "conductivity_over_relaxation_time_by_axis_1e18_per_ohm_m_s": {"a": {"300 K": [0.003, 0.03, 0.28, 1.6], "600 K": [0.0014, 0.014, 0.14, 1.1], "900 K": [0.00097, 0.0096, 0.095, 0.84]}, "b": {"300 K": [0.016, 0.16, 1.6, 14], "600 K": [0.012, 0.12, 1.1, 10], "900 K": [0.008, 0.079, 0.79, 7.1]}, "c": {"300 K": [0.0077, 0.076, 0.7, 3.6], "600 K": [0.0037, 0.037, 0.35, 2.8], "900 K": [0.0025, 0.025, 0.25, 2.3]}}, "fermi_level_below_the_valence_band_top_eV": {"300 K": [-0.13, -0.07, -0.01, 0.08], "600 K": [-0.34, -0.22, -0.1, 0.04], "900 K": [-0.57, -0.39, -0.21, -0.02]}, "conductivity_mass_in_electron_masses": {"300 K": [3.1, 3.1, 3.3, 4.4], "600 K": [5.1, 5.1, 5.2, 6.0], "900 K": [7.4, 7.4, 7.5, 8.3]}, "seebeck_mass_in_electron_masses": {"300 K": [3.5, 3.5, 3.6, 4.5], "600 K": [3.8, 3.8, 3.8, 3.8], "900 K": [3.6, 3.6, 3.6, 3.5]}, "highest_power_factor_over_relaxation_time_1e10_W_per_m_K2_s": {"300 K": 9.3, "600 K": 14, "900 K": 15}, "doping_at_that_power_factor_per_cm3": {"300 K": 7e+20, "600 K": 9e+20, "900 K": 1e+21}, "seebeck_coefficient_at_that_power_factor_microvolt_per_K": {"300 K": 138, "600 K": 181, "900 K": 210}, "gap_of_these_bands_eV": 4.16}, "structure": {"cell": {"a": 7.867, "b": 6.596, "c": 7.503}, "sites": [["Sn", "4c", 0.1234, 0.25, 0.2479], ["As", "4c", 0.3732, 0.25, 0.8711], ["O", "4c", 0.0532, 0.25, 0.5062], ["O", "4c", 0.1934, 0.25, 0.9911], ["O", "8d", 0.1262, 0.5519, 0.2312], ["F", "4c", 0.3732, 0.25, 0.3324]], "relaxed_in": "r²SCAN", "starting_structure": "a guess, made by putting other elements into another crystal's structure, and relaxing or resizing it with learned potentials"}, "ground_state": {"method": "r²SCAN", "program": "dft", "energy_above_hull_meV_per_atom": 0, "magnetic_order": "none"}, "notes_on_the_results": {"notes": ["The bands are r²SCAN's, corrected by a fit to HSE06's own levels at 38 k-points. Near the edges the fit misses a point that is left out of it by about 4 meV, on average.", "The bands have a gap of 4.16 eV, against a gap of 3.01 eV in r²SCAN with spin–orbit coupling.", "Within 0.3 eV of their top, the valence bands have maxima at Γ (one valley), at the zone-boundary point k = (0, 0, 0.5) (one valley, shared by 2 bands, 0.07 eV lower), at a point near k = (0.02, 0.03, 0.27) (2 valleys, 0.23 eV lower), at the zone-boundary point k = (0.5, 0.5, 0.5) (one valley, 0.28 eV lower) and further off at other points. Here k is in the reciprocal axes of the conventional cell. Valleys with a barrier of under 15 meV between them count as one.", "The highest power factor is sought among the dopings of 10¹⁷ to 10²¹ per cm³ that give the coefficient the carriers' own sign, and leave the Fermi level within 0.5 eV of the gap. At 900 K it is still rising at one of those limits."]}, "run_times": {"this_property": ["r²SCAN+SOC single point with band energies, 4 runs (28 atoms, 36 k-points): from 31 s (bands at 8 k-points) to 52 s (bands at 30 k-points) on 16 vCPUs, summing to 2.8 min.", "Gaussian-process model of a hybrid's correction to the bands, 3 runs: 1 to 2 s each on 4 vCPUs (Intel Xeon), summing to 4 s.", "HSE06+SOC single point with band energies, 5 runs (28 atoms, 3×3×3 k-mesh, bands at 6 k-points, light settings): 4.9 to 6.5 min each on 16 vCPUs (Intel Xeon), summing to 29 min.", "BoltzTraP2, band interpolation and Boltzmann transport (28 atoms, 20 bands, 85 irreducible k-points): 4 s on 4 vCPUs (Intel Xeon).", "BoltzTraP2, band interpolation and search for valleys (28 atoms, 20 bands, 85 irreducible k-points): 2 s on 4 vCPUs (Intel Xeon).", "Together these used 8.5 vCPU-hours."]}}